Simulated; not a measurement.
{"formula": "LaBi2Sb2", "space_group": "Cmcm", "property": "relaxed structure and formation energy", "method": {"name": "r²SCAN+rVV10", "program": "dft"}, "notes": ["The hull is built from a list of measured and predicted phases of these elements, in the same method. Most of those were relaxed by a learned potential and then loosely by DFT, which in a few left the potential's cell as it was.", "Without spin–orbit coupling, which lowers free atoms of Tl, Pb, Bi and Po, the cohesive energy is too high.", "The states at the Fermi level are averaged over about 0.1 eV.", "A label such as Bi1 counts that element's sites, in the structure's order.", "The formation energy is relative to double hcp La, rhombohedral Bi and rhombohedral Sb.", "Our list of phases has no other structure of this formula, so none was compared."], "values": {"formation_energy_eV_per_atom": -0.526, "energy_above_hull_meV_per_atom": 100, "cohesive_energy_eV_per_atom": 3.51, "band_gap_eV": 0.0, "states_at_fermi_level_per_eV_per_atom": 0.37, "unenhanced_sommerfeld_coefficient_mJ_per_K2_per_mol_of_atoms": 0.86, "density_g_per_cm3": 8.44, "volume_Å3_per_atom": 31.51, "magnetic_order": "none", "formation_energy_with_spin_orbit_eV_per_atom": -0.528, "band_gap_with_spin_orbit_eV": 0.0, "states_at_fermi_level_with_spin_orbit_per_eV_per_atom": 0.43, "dimensions_of_bonding": 3, "is_polar": false, "nearest_neighbours_Å": {"Bi–Sb": 3.13, "Sb–Sb": 3.16, "Bi–Bi": 3.18, "La–Sb": 3.29}, "neighbours": {"La": "8 Sb (4 at 3.29, 2 at 3.36 and 2 at 3.39 Å) and 2 Bi at 3.87 Å", "Bi1": "6 Bi (2 at 3.18 and 4 at 3.35 Å) [trigonal prism]", "Bi2": "2 Sb at 3.13 Å, 4 Bi at 3.35 Å and 2 La at 3.87 Å", "Sb1": "2 Bi at 3.13 Å and 4 La at 3.29 Å", "Sb2": "4 Sb at 3.16 Å and 4 La (2 at 3.36 and 2 at 3.39 Å)"}, "lowest_mixture_of_other_formulas": [{"formula": "LaSb2", "space_group": "Cmce", "share_of_atoms": 0.6, "formation_energy_eV_per_atom": -1.043, "structure_is_from": "the Materials Project"}, {"formula": "Bi", "share_of_atoms": 0.4}], "energy_above_that_mixture_meV_per_atom": 100}, "structure": {"cell": {"a": 4.395, "b": 31.569, "c": 4.542}, "sites": [["La", "4c", 0, 0.1698, 0.25], ["Bi", "4c", 0, 0.5353, 0.25], ["Bi", "4c", 0, 0.9296, 0.25], ["Sb", "4c", 0, 0.359, 0.25], ["Sb", "4c", 0, 0.7504, 0.25]], "relaxed_in": "r²SCAN+rVV10", "before_relaxation": {"source": "a calculated one from the Alexandria database", "space_group": "Cmcm", "cell": {"a": 4.503, "b": 28.394, "c": 4.822}, "sites": [["La", "4c", 0, 0.1615, 0.25], ["Bi", "4c", 0, 0.5411, 0.25], ["Bi", "4c", 0, 0.9362, 0.25], ["Sb", "4c", 0, 0.3549, 0.25], ["Sb", "4c", 0, 0.7515, 0.25]]}}, "notes_on_the_results": {"notes": ["DFT reaches this structure both by itself and after a learned potential has taken the relaxation's first steps. No distortion of lower symmetry was looked for, except any that an order of spins or orbitals brings, so the crystal may be unstable against one.", "The values with spin–orbit coupling rest on a further run, with no atom moved. All the others leave it out. The coupling's change in the states at the Fermi level is only rough, above all near a band's edge, since its tetrahedra aren't corrected for the bands' curvature.", "No moments survive from a start with parallel spins."], "on_the_method": {"known_error": "On compounds with a large volume per atom in our tests, it missed measured formation enthalpies by 0.06 eV per atom and volumes by 1.7% on average. Its competing phases and elements may have used any of our builds. Put on one zero, their energies agreed within 0.13 meV per atom in nine of ten, but about one magnetic run in fifty ended in another state."}}, "run_times": {"relaxation_and_ground_state": ["The learned potential PET-MAD, first guess at the structure, which DFT may not use (10 atoms): 13 s on 4 vCPUs (AMD EPYC).", "r²SCAN+rVV10 single point, 3 runs (10 atoms): from 15 s (30 k-points, spin-polarised) to 23 s (48 k-points, spin-polarised) on 4 vCPUs, summing to 55 s.", "r²SCAN+rVV10 single point, 2 runs (10 atoms): 8 s (120 k-points, spin-polarised, light settings) and 12 s (432 k-points) on 16 vCPUs.", "r²SCAN+rVV10 relaxation, 7 runs (10 atoms): from 6 s (60 k-points, 2 steps) to 31 s (140 k-points, 12 steps) on 16 vCPUs, summing to 2.0 min.", "r²SCAN+rVV10 single point with band energies (10 atoms, 140 k-points, bands at 166 k-points): 15 s on 16 vCPUs (Intel Xeon).", "r²SCAN+rVV10 single point with density of states (10 atoms, 100 k-points, 800-point k-mesh for the density of states): 32 s on 16 vCPUs (Intel Xeon).", "r²SCAN+rVV10+SOC single point with density of states (10 atoms, 100 k-points, 800-point k-mesh for the density of states): 39 s on 16 vCPUs (Intel Xeon).", "Together these used 65 vCPU-minutes."]}}